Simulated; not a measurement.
{"formula": "Mg", "space_group": "P6_3/mmc", "property": "the elastic constants, and the bulk, shear and Young's moduli, in a hybrid", "method": {"name": "small strains in a hybrid, starting from the crystal as relaxed in r²SCANh", "program": "dft", "run_in": "r²SCANh", "as_run": ["The DFT code strained the relaxed crystal in r²SCANh. Its stresses are corrected for a coarse k-mesh by runs of r²SCAN. r²SCAN has next to no gap there, so that correction is rough. With unscreened exchange a metal's shear constants may be further off."], "in_general": "The crystal is strained slightly along each independent direction, in the hybrid that relaxed it and its own magnetic order. Each cell's atoms are relaxed on a coarse k-mesh, and r²SCAN's change of stress on a fine one corrects for that, except in a magnetic or correlated insulator, or where a strain nearly closes r²SCAN's gap. The moduli are Hill's means at 0 K. The DFT code relaxes the crystal and each strained cell's atoms, and gives the stresses. Our own scripts combine them and fit the constants."}, "caution": "Some of these results are doubtful; see the notes after them.", "structure": {"cell": {"a": 3.2, "c": 5.087}, "sites": [["Mg", "2c", "1/3", "2/3", 0.25]], "relaxed_in": "r²SCANh", "starting_structure": "a measured one from the Crystallography Open Database"}, "values": {"bulk_modulus_in_GPa": 40, "shear_modulus_in_GPa": 24, "Young's_modulus_in_GPa": 60}, "notes_on_the_results": {"notes": ["The DFT code strained the relaxed crystal in r²SCANh. Its stresses are corrected for a coarse k-mesh by runs of r²SCAN. r²SCAN has next to no gap there, so that correction is rough. With unscreened exchange a metal's shear constants may be further off.", "Elastic constants in GPa (atoms relaxed under strains of about 2%, x along a and y in the plane of a and b): C₁₁ = 68.3, C₁₂ = 27.6, C₁₃ = 21.3, C₃₃ = 82.8, C₄₄ = 25.7.", "A polycrystal, by Hill's mean: bulk modulus 39.9 GPa, shear modulus 24.1 GPa, Young's modulus 60.1 GPa, Poisson's ratio 0.25.", "With 1,764 k-points on the coarse mesh in place of 1,152, the bulk and shear moduli are 40.0 and 23.4 GPa, and single strains' stiffnesses move by up to 4%.", "Held at the hybrid's lattice and not its own, and with its atoms relaxed, r²SCAN gives a bulk modulus of 39.9 GPa and a shear modulus of 22.2 GPa."], "on_the_method": {"caveats": ["With 1,764 k-points on the coarse mesh in place of 1,152, the bulk and shear moduli are 40.0 and 23.4 GPa, and single strains' stiffnesses move by up to 4%."]}}, "run_times": {"this_calculation": ["r²SCAN relaxation in a fixed cell for the elastic constants, 5 runs (2 atoms, 10,816 k-points): from 2 s (1 step) to 24 s (4 steps) on 16 vCPUs (AMD EPYC), summing to 50 s.", "r²SCANh relaxation in a fixed cell for the elastic constants, 4 runs (2 atoms, 1,152 k-points, 1 step): 19 s to 2.4 min each on 16 vCPUs (AMD EPYC), summing to 3.9 min.", "r²SCAN single point for the elastic constants, 10 runs (2 atoms): from 1 s (1,152 k-points) to 6 s (1,764 k-points) on 4 vCPUs, summing to 35 s.", "r²SCAN single point for the elastic constants, 2 runs (2 atoms, 10,816 k-points): 6 s each on 16 vCPUs (AMD EPYC).", "r²SCANh single point for the elastic constants, 4 runs (2 atoms, 1,764 k-points): 26 to 83 s each on 16 vCPUs (Intel Xeon), summing to 3.6 min.", "Together these used 2.3 vCPU-hours."]}}